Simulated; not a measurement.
{"formula": "V3O2F6", "space_group": "P-1", "property": "a calculation that gave no result", "of": {"calculation": "a fit to the energies of spin orders", "settings": {"transition": "Curie"}}, "method": {"name": "a fit to the energies of spin orders, for the crystal as relaxed in r²SCAN+U (U = 1 eV on V)", "program": "The DFT code for the ground state"}, "notes": ["The remaining notes are on the crystal's structure and ground state.", "In our tests on five chlorides and bromides, the gap in r²SCAN with a U was up to 1.5 eV too narrow. We have tested no fluoride, whose gap may be several eV too narrow.", "r²SCAN+U can choose the wrong magnetic order, or give one to a crystal that really has none."], "structure": {"cell": {"a": 4.663, "b": 5.412, "c": 10.187, "alpha": 83.27, "beta": 89.55, "gamma": 90.01}, "sites": [["V", "1a", 0, 0, 0], ["V", "1f", 0.5, 0, 0.5], ["V", "2i", 0.0152, 0.762, 0.743], ["V", "2i", 0.4748, 0.7724, 0.247], ["O", "2i", 0.1988, 0.96, 0.1773], ["O", "2i", 0.3162, 0.979, 0.6761], ["F", "2i", 0.1616, 0.7223, 0.9237], ["F", "2i", 0.1836, 0.2006, 0.4239], ["F", "2i", 0.2274, 0.4676, 0.6974], ["F", "2i", 0.2902, 0.4695, 0.194], ["F", "2i", 0.312, 0.1951, 0.9217], ["F", "2i", 0.323, 0.7146, 0.421]], "relaxed_in": "r²SCAN+U (U = 1 eV on V)", "starting_structure": "a calculated one from the Materials Project"}, "ground_state": {"method": "r²SCAN+U", "program": "dft", "energy_above_hull_meV_per_atom": 25, "magnetic_order": "ferromagnetic"}, "notes_on_the_results": {"notes": ["The calculation in r²SCAN+U (U = 1 eV on V) gave no ordering temperature. The couplings were to be fitted to the energies of collinear orders. 14 runs were made, in cells of up to 44 atoms, of which 2 are left out, for moments that changed their sizes or directions. The k-meshes have 48 to 90 points. That leaves too few to fix the couplings, so there are no values. Spins that turn over or change size with their order don't follow a Heisenberg model."]}, "run_times": {"this_calculation": ["r²SCAN+U single point, 14 runs (spin-polarised): from 16 s (22 atoms, 90 k-points) to 42 s (44 atoms, 48 k-points) on 16 vCPUs (AMD EPYC), summing to 7.1 min."]}}